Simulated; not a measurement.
{"material": "amorphous SiO₂/largely crystalline HfO₂ with an oxide layer of 75% Ho and 25% Ti", "family": "dipole layers between amorphous silica and largely crystalline hafnia", "design": {"dopant": "Ti", "codopant": "Ho", "share": 75}, "added_cations_1e14_per_cm2": {"Ho": 5.44, "Ti": 1.81}, "method": "Learned potentials made this structure. NEP89 quenched the two films, and PET-MAD relaxed them, and then, with every mass set to 25 u, melted the middle of the stack at 5000 K, held it at 3200 K for 4.5 ps, cooled it to 1400 K in 9 ps and then to 100 K, and relaxed it. r²SCAN in our DFT code at 500 eV (PAW, Γ point, dipole correction) then relaxed it for up to 12 steps, towards 0.12 eV/Å. Atoms tagged 0 stayed where the potentials put them, and those tagged 2 moved as one body. The undoped stacks' and crystalline oxides' values were calculated beforehand in our DFT code, with the same PAW files. A threshold shift is the vacuum step of a blank, which is the same stack with a layer of HfO₂, less this stack's. The learned potential is poor for open 4f shells, so it melted Y in place of Ho, and only the DFT relaxation tells the two apart. There Ho is trivalent, with its 4f electrons held in the core, so their levels are left out of the gap.", "check_against_measurements": "This method missed its check: for six elements, differences between mean shifts were 0.32 V off, where 0.25 was allowed and predicting no change gives 0.44. That supports a large change's direction, and not its size. The other quantities are unchecked. No measured shift was compared for Ho. Measured with Ti alone, in other stacks: about +0.25 V for 1 nm of its oxide (Maeng et al., Applied Physics Letters 96, 082905, 2010).", "limits": "There is no silicon channel, gate metal or fixed charge, and the layer was put at the interface by hand. The potentials have no explicit long-range electrostatics. PET-MAD's energies favour large dipoles more than r²SCAN's do, so it probably exaggerates differences between layers. The slab's free faces can set its gap. The melt's height is fixed by an assumed volume for each oxide, which the added thickness mostly repeats.", "note": "This is one small glass. Its step scatters from glass to glass by 0.6 to 1.2 V, depending on the layer, so only the mean of many is a prediction. A state's shares are as our DFT code divides it among the atoms, and another division would give other shares.", "caution": "Some of these results are doubtful; see the notes after them.", "zero_of_the_shifts": "The blank only adds HfO₂ to HfO₂, which should shift nothing, yet its vacuum step lies 0.26 ± 0.05 V from that of the stack with no layer, for an unknown cause. So the zero of these shifts is unsure by about that much, and those from the blank were mostly more negative than the measured ones. This layer's mean shift is negative from the blank and positive from the stack with no layer, so the calculation doesn't show which way it moves a threshold.", "threshold_shift_of_all_cells_V": {"mean": -0.199, "standard_error": 0.074, "cells": 127, "mean_from_the_stack_with_no_layer": 0.061}, "r2SCAN": {"vacuum_step_hafnia_less_silica_eV": -2.135, "slab_gap_eV": 2.807, "highest_filled_state_shares": {"O": 0.93, "Si": 0.0, "Hf": 0.04, "Ho": 0.03, "Ti": 0.0}, "lowest_empty_state_shares": {"O": 0.21, "Si": 0.0, "Hf": 0.04, "Ho": 0.01, "Ti": 0.74}, "threshold_shift_V": 0.753, "largest_force_left_eV_per_angstrom": 0.119, "dopants": {"Ho": {"effective_coordination_number": 4.85, "oxygen_bond_angstrom": 2.22, "share_of_its_oxygens_on_Si": 0.46, "share_of_its_oxygens_on_Hf": 0.58}, "Ti": {"effective_coordination_number": 4.45, "oxygen_bond_angstrom": 1.874, "share_of_its_oxygens_on_Si": 0.4, "share_of_its_oxygens_on_Hf": 0.6}}, "Si_O_Si_bridges": 41, "oxygens_on_one_Si": 14, "O_O_bonds": 0}, "structure_from_the_learned_potentials": {"cell_angstrom": [10.5, 10.5, 29.0], "elements": "O O O O O O O O Si O Si O O O Si O Si O O Si O Si O O Si Si Si O O O Si O O O Si O Si O O O Si O O O O O O O O Si Si Si Si O Si O O O O Si O O Si O Si O Si O O O Si Si Hf O O Hf Hf O O O O Hf O O O O O Hf O Hf O O O O Hf O O Hf O Hf O Hf O O O O O O Hf O O O O Hf Hf Hf O Hf O O Hf O O O Hf O Hf O O O Hf Hf O O Hf O Hf O O O Hf O Hf O Ho O Ho Ho O O O Ho O Ho O O O Ti O Ho O O O O Ti", "tags": "001010101101101100101000000111100101010101101000101000101111001110101011212122221212212111121121211212122211222212112122112122122122112111121211111111111111111111111", "positions_angstrom": [[5.346, 7.885, 5.437], [6.791, 5.822, 5.838], [6.714, 0.577, 10.357], [0.037, 2.566, 6.653], [7.517, 6.764, 11.831], [3.437, 4.273, 8.072], [7.804, 4.114, 12.162], [1.665, 0.792, 5.685], [3.582, 8.759, 11.135], [0.151, 3.21, 11.866], [1.586, 2.216, 6.447], [7.213, 5.012, 9.777], [10.388, 8.207, 11.25], [2.336, 8.826, 7.184], [7.406, 10.151, 9.273], [1.682, 3.573, 9.774], [7.77, 0.373, 6.286], [4.191, 5.452, 5.814], [5.438, 5.154, 11.871], [1.474, 7.513, 7.66], [4.732, 1.242, 12.364], [8.383, 5.905, 6.107], [7.542, 0.557, 7.882], [5.347, 9.317, 7.634], [9.937, 8.491, 5.897], [5.214, 8.133, 8.748], [2.143, 9.734, 5.823], [2.282, 1.82, 12.124], [4.811, 8.644, 12.189], [4.029, 8.03, 9.777], [9.663, 9.684, 11.192], [5.153, 6.782, 7.833], [8.458, 3.424, 7.973], [0.335, 1.447, 13.901], [2.932, 2.97, 8.887], [3.244, 10.285, 10.776], [5.375, 6.476, 6.236], [6.777, 1.032, 14.106], [8.534, 5.994, 7.733], [2.357, 7.902, 11.698], [9.028, 3.075, 6.475], [0.145, 0.822, 16.449], [9.828, 4.736, 9.764], [8.937, 9.77, 5.987], [1.022, 5.701, 11.349], [9.098, 7.178, 5.361], [3.725, 9.862, 5.382], [1.899, 6.135, 6.88], [8.954, 9.823, 9.756], [8.52, 4.809, 8.843], [4.895, 8.326, 13.838], [2.922, 4.879, 6.642], [5.168, 9.394, 6.005], [10.449, 7.977, 7.352], [1.064, 1.676, 15.395], [0.84, 8.941, 5.118], [6.651, 8.63, 9.427], [0.138, 0.478, 11.437], [8.654, 9.667, 12.473], [0.69, 1.723, 12.312], [6.382, 10.398, 5.572], [2.355, 1.893, 7.834], [1.141, 7.242, 10.849], [3.872, 2.231, 9.969], [8.218, 4.485, 13.68], [8.192, 1.866, 5.778], [3.572, 1.304, 11.28], [2.261, 3.598, 5.85], [1.48, 7.265, 9.263], [8.988, 4.465, 5.623], [0.562, 4.279, 10.683], [7.002, 5.336, 11.355], [3.967, 2.566, 23.456], [1.775, 0.79, 20.192], [2.678, 4.32, 23.826], [3.169, 9.692, 16.285], [1.302, 4.318, 22.357], [0.179, 9.569, 22.06], [7.959, 6.062, 21.866], [7.954, 9.563, 21.865], [4.364, 4.99, 16.854], [3.964, 9.566, 23.457], [3.966, 9.502, 14.412], [5.432, 6.067, 22.059], [5.118, 7.816, 23.878], [4.61, 9.908, 19.087], [2.706, 9.567, 21.874], [3.058, 6.375, 16.146], [1.915, 5.935, 17.871], [0.172, 4.86, 14.92], [3.908, 4.573, 19.72], [7.924, 7.815, 23.818], [7.211, 0.829, 20.009], [9.358, 5.723, 13.642], [1.301, 7.819, 22.358], [6.399, 6.136, 18.351], [2.673, 0.817, 23.828], [2.803, 9.422, 19.773], [9.06, 7.544, 19.015], [3.969, 6.066, 23.454], [4.585, 2.28, 18.834], [6.553, 4.318, 22.351], [6.882, 2.916, 18.105], [10.364, 7.819, 23.882], [5.12, 4.317, 23.879], [2.676, 7.82, 23.83], [0.926, 3.221, 15.848], [1.43, 4.301, 20.174], [9.212, 9.566, 23.449], [2.709, 6.07, 21.873], [0.182, 2.569, 22.06], [5.428, 9.569, 22.061], [10.116, 5.739, 16.548], [9.214, 2.568, 23.45], [5.377, 4.27, 18.378], [8.075, 2.773, 19.683], [5.115, 0.818, 23.881], [2.89, 2.69, 19.756], [7.922, 0.819, 23.814], [10.362, 0.818, 23.878], [8.22, 9.377, 19.678], [3.925, 7.54, 19.676], [7.925, 4.32, 23.827], [6.783, 7.868, 20.288], [6.545, 0.818, 22.349], [7.956, 2.576, 21.866], [6.049, 0.839, 18.043], [0.185, 6.07, 22.065], [10.367, 4.316, 23.88], [1.973, 9.918, 17.996], [1.299, 0.818, 22.356], [9.214, 6.066, 23.452], [6.707, 4.317, 20.263], [9.109, 4.577, 19.313], [6.548, 7.818, 22.348], [4.773, 0.486, 16.559], [2.52, 6.099, 19.766], [6.953, 9.337, 18.166], [1.474, 7.847, 20.233], [2.707, 2.564, 21.874], [5.476, 8.022, 18.498], [5.43, 2.569, 22.061], [7.893, 6.092, 19.729], [9.908, 9.961, 18.774], [0.36, 4.138, 18.075], [4.458, 3.691, 14.2], [4.72, 1.572, 14.569], [8.384, 7.713, 13.577], [6.459, 8.598, 14.038], [6.904, 5.199, 14.368], [1.853, 8.114, 16.038], [8.596, 0.51, 15.187], [9.209, 8.779, 15.432], [6.501, 10.393, 12.32], [9.825, 2.137, 18.91], [2.523, 1.024, 15.346], [1.977, 5.568, 14.733], [0.546, 0.853, 18.375], [9.02, 3.435, 14.58], [10.356, 8.024, 17.059], [4.397, 6.827, 14.28], [7.619, 0.882, 16.905], [4.332, 8.025, 16.847], [1.777, 2.406, 18.171], [5.191, 5.148, 13.682]]}, "structure_after_r2SCAN": {"cell_angstrom": [10.5, 10.5, 29.0], "elements": "O O O O O O O O Si O Si O O O Si O Si O O Si O Si O O Si Si Si O O O Si O O O Si O Si O O O Si O O O O O O O O Si Si Si Si O Si O O O O Si O O Si O Si O Si O O O Si Si Hf O O Hf Hf O O O O Hf O O O O O Hf O Hf O O O O Hf O O Hf O Hf O Hf O O O O O O Hf O O O O Hf Hf Hf O Hf O O Hf O O O Hf O Hf O O O Hf Hf O O Hf O Hf O O O Hf O Hf O Ho O Ho Ho O O O Ho O Ho O O O Ti O Ho O O O O Ti", "tags": "001010101101101100101000000111100101010101101000101000101111001110101011212122221212212111121121211212122211222212112122112122122122112111121211111111111111111111111", "positions_angstrom": [[5.346, 7.885, 5.437], [6.791, 5.822, 5.838], [6.764, 0.595, 10.352], [0.037, 2.566, 6.653], [7.647, 6.853, 11.811], [3.437, 4.273, 8.072], [7.956, 4.228, 12.185], [1.665, 0.792, 5.685], [3.61, 8.769, 11.148], [0.179, 3.224, 11.846], [1.586, 2.216, 6.447], [7.241, 5.037, 9.807], [10.419, 8.24, 11.254], [2.336, 8.826, 7.184], [7.427, 10.154, 9.266], [1.686, 3.574, 9.768], [7.77, 0.373, 6.286], [4.191, 5.452, 5.814], [5.565, 5.24, 11.962], [1.474, 7.513, 7.66], [4.8, 1.27, 12.341], [8.383, 5.905, 6.107], [7.542, 0.557, 7.882], [5.347, 9.317, 7.634], [9.937, 8.491, 5.897], [5.214, 8.133, 8.748], [2.143, 9.734, 5.823], [2.337, 1.852, 12.12], [4.841, 8.666, 12.202], [4.05, 8.024, 9.798], [9.709, 9.725, 11.16], [5.153, 6.782, 7.833], [8.458, 3.424, 7.973], [0.412, 1.508, 13.901], [2.932, 2.97, 8.887], [3.28, 10.297, 10.788], [5.375, 6.476, 6.236], [6.919, 1.084, 14.01], [8.534, 5.994, 7.733], [2.374, 7.923, 11.709], [9.028, 3.075, 6.475], [0.33, 0.958, 16.467], [9.846, 4.75, 9.742], [8.937, 9.77, 5.987], [1.042, 5.717, 11.337], [9.098, 7.178, 5.361], [3.725, 9.862, 5.382], [1.899, 6.135, 6.88], [8.988, 9.835, 9.729], [8.52, 4.809, 8.843], [5.008, 8.407, 13.846], [2.922, 4.879, 6.642], [5.168, 9.394, 6.005], [10.449, 7.977, 7.352], [1.2, 1.797, 15.361], [0.84, 8.941, 5.118], [6.653, 8.645, 9.431], [0.195, 0.509, 11.419], [8.7, 9.737, 12.436], [0.746, 1.757, 12.292], [6.382, 10.398, 5.572], [2.355, 1.893, 7.834], [1.164, 7.261, 10.848], [3.891, 2.239, 9.958], [8.366, 4.602, 13.7], [8.192, 1.866, 5.778], [3.619, 1.319, 11.276], [2.261, 3.598, 5.85], [1.495, 7.284, 9.264], [8.988, 4.465, 5.623], [0.573, 4.298, 10.665], [7.109, 5.418, 11.385], [4.263, 2.851, 23.468], [2.041, 1.074, 20.217], [2.974, 4.604, 23.838], [3.346, 9.906, 16.294], [1.597, 4.603, 22.368], [0.475, 9.853, 22.071], [8.255, 6.346, 21.877], [8.249, 9.848, 21.877], [4.58, 5.257, 16.878], [4.259, 9.851, 23.468], [4.172, 9.645, 14.436], [5.728, 6.352, 22.07], [5.414, 8.101, 23.889], [4.896, 10.159, 19.125], [3.001, 9.851, 21.885], [3.218, 6.6, 16.18], [2.114, 6.145, 17.912], [0.315, 5.006, 14.958], [4.168, 4.841, 19.721], [8.219, 8.1, 23.829], [7.473, 1.1, 20.006], [9.501, 5.847, 13.667], [1.596, 8.104, 22.37], [6.656, 6.404, 18.354], [2.968, 1.101, 23.839], [3.076, 9.694, 19.787], [9.276, 7.816, 18.948], [4.265, 6.351, 23.466], [4.825, 2.554, 18.822], [6.848, 4.603, 22.363], [7.14, 3.184, 18.116], [10.66, 8.104, 23.893], [5.415, 4.602, 23.89], [2.971, 8.104, 23.841], [1.078, 3.346, 15.806], [1.694, 4.567, 20.19], [9.508, 9.851, 23.46], [3.005, 6.355, 21.884], [0.477, 2.854, 22.072], [5.724, 9.853, 22.073], [10.28, 5.919, 16.579], [9.51, 2.852, 23.461], [5.628, 4.542, 18.38], [8.331, 3.048, 19.679], [5.411, 1.102, 23.892], [3.135, 2.957, 19.751], [8.218, 1.104, 23.826], [10.658, 1.102, 23.89], [8.448, 9.666, 19.674], [4.187, 7.798, 19.652], [8.221, 4.605, 23.838], [7.053, 8.146, 20.293], [6.841, 1.103, 22.36], [8.252, 2.86, 21.877], [6.265, 1.104, 18.012], [0.48, 6.354, 22.077], [10.662, 4.601, 23.892], [2.27, 10.234, 18.034], [1.594, 1.103, 22.368], [9.509, 6.35, 23.463], [6.971, 4.599, 20.269], [9.39, 4.85, 19.379], [6.844, 8.103, 22.36], [4.938, 0.712, 16.57], [2.784, 6.367, 19.776], [7.201, 9.614, 18.149], [1.756, 8.122, 20.256], [3.003, 2.849, 21.886], [5.724, 8.281, 18.465], [5.725, 2.853, 22.072], [8.153, 6.368, 19.729], [10.177, 10.231, 18.863], [0.6, 4.386, 18.118], [4.627, 3.75, 14.279], [4.895, 1.646, 14.514], [8.518, 7.819, 13.543], [6.583, 8.624, 13.982], [7.045, 5.317, 14.379], [2.003, 8.337, 16.117], [8.734, 0.671, 15.092], [9.324, 8.955, 15.374], [6.548, 10.398, 12.29], [10.052, 2.413, 18.851], [2.666, 1.157, 15.272], [2.108, 5.746, 14.816], [0.786, 1.097, 18.368], [9.16, 3.551, 14.598], [10.46, 8.183, 16.977], [4.492, 6.942, 14.339], [7.762, 1.152, 16.79], [4.525, 8.252, 16.862], [2.015, 2.672, 18.176], [5.309, 5.242, 13.761]]}, "notes_on_the_results": {"known_limit": "Where our DFT code holds a lanthanide's 4f shell in the core, it uses pslibrary's PAW files with an added f projector. That projector was set by agreement with VASP, so a repeat in VASP isn't wholly independent. "}, "run_times": ["melt and quench of 2 cells with the learned potential PET-MAD, 64 runs (165 atoms): 2,099 to 6,058 s each on 4 vCPUs (AMD EPYC, Intel Xeon).", "r²SCAN relaxation in our DFT code, 128 runs (165 atoms): 140 to 911 s each on 16 vCPUs (AMD EPYC, Intel Xeon).", "HSE06 single point in our DFT code, 4 runs (165 atoms): 481 to 736 s each on 16 vCPUs (AMD EPYC)."]}